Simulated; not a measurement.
{"formula": "Ba3Yb4O9", "space_group": "R3", "property": "a calculation that gave no result", "of": {"calculation": "relaxation and ground state"}, "method": {"name": "r²SCAN", "program": "dft"}, "structure": {"cell": {"a": 6.238, "c": 24.87}, "sites": [["Ba", "3a", 0, 0, 0], ["Ba", "3a", 0, 0, 0.1666], ["Ba", "3a", 0, 0, 0.5761], ["Yb", "3a", 0, 0, 0.3039], ["Yb", "3a", 0, 0, 0.4252], ["Yb", "3a", 0, 0, 0.7429], ["Yb", "3a", 0, 0, 0.8647], ["O", "9b", 0.018, 0.5963, 0.0311], ["O", "9b", 0.0944, 0.3356, 0.917], ["O", "9b", 0.0957, 0.7489, 0.4731]], "relaxed_in": null, "starting_structure": "a calculated one from the Materials Project"}, "notes_on_the_results": {"notes": ["It was stopped before it finished."]}, "run_times": {"relaxation_and_ground_state": ["r²SCAN single point, with its SCF unconverged (16 atoms, 49 k-points, spin-polarised): 4.0 min on 4 vCPUs (AMD EPYC).", "r²SCAN single point, with its SCF unconverged, 23 runs (spin-polarised): from 1.8 min (16 atoms, 108 k-points, light settings) to 45 min (32 atoms, 54 k-points, light settings) on 16 vCPUs (AMD EPYC), summing to 5.5 h.", "r²SCAN single point, 5 runs (16 atoms): from 59 s (108 k-points, light settings) to 19 min (81 k-points, spin-polarised, light settings) on 4 vCPUs (AMD EPYC), summing to 45 min.", "r²SCAN single point, 61 runs (spin-polarised): from 61 s (16 atoms, 108 k-points, light settings) to 94 min (32 atoms, 54 k-points, light settings) on 16 vCPUs (AMD EPYC), summing to 15 h.", "r²SCAN single point, 16 runs (32 atoms, 64 k-points, spin-polarised, light settings): 14 to 67 min each on 32 vCPUs, summing to 8.4 h.", "r²SCAN relaxation, with its SCF unconverged, 12 runs (spin-polarised): from 1.9 min (16 atoms, 81 k-points) to 16 min (32 atoms, 45 k-points) on 16 vCPUs (AMD EPYC), summing to 94 min.", "r²SCAN relaxation, 5 runs (16 atoms, spin-polarised): from 20 min (81 k-points, 11 steps) to 74 min (90 k-points, 19 steps) on 16 vCPUs (AMD EPYC), summing to 3.7 h.", "r²SCAN relaxation, 5 runs (spin-polarised): from 19 min (16 atoms, 320 k-points, 7 steps) to 80 min (32 atoms, 48 k-points, 11 steps) on 32 vCPUs (AMD EPYC), summing to 4.6 h.", "Together these used 833 vCPU-hours."]}}